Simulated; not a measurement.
{"formula": "Zn2MoO4(TeO3)", "space_group": "P2_1", "property": "point defect", "of": {"defect": "Te on Zn's site", "site": ["Zn", "2a", 0.0233, 0, 0.2616]}, "method": {"name": "r²SCAN supercell at one k-point, searched from several starting structures in PBEsol, corrected for its size, and set against HSE06's band edges", "program": "VASP 6.6.1, with our DFT code for the band edges and the permittivity, and pydefect 0.10.1 for the correction"}, "notes": ["The remaining notes are on the crystal's structure and ground state.", "In a wide-gap oxide of Ti, V, Nb, Ta, Mo or W, the gap in r²SCAN is typically 0 to 15% below the measured edge of absorption, by our tests."], "caution": "Some of these results are doubtful; see the notes after them.", "values": {"host_band_gap_eV": 4.8, "stable_charges": [4, 2, 0, -1, -2], "further_charges_may_be_stable": true, "transition_levels": [{"charges": "+4/+2", "above_valence_band_eV": 0.87, "below_conduction_band_eV": 3.93}, {"charges": "+2/0", "above_valence_band_eV": 2.9, "below_conduction_band_eV": 1.9}, {"charges": "0/-1", "above_valence_band_eV": 3.77, "below_conduction_band_eV": 1.02}, {"charges": "-1/-2", "above_valence_band_eV": 3.89, "below_conduction_band_eV": 0.91}], "formation_energy_with_fermi_level_at_valence_band_top_eV": {"+4": -5.65, "+3": -4.5, "+2": -3.9, "+1": -0.68, "0": 1.89, "-1": 5.66, "-2": 9.56}, "formation_energy_with_fermi_level_in_mid_gap_eV": 0.9, "growth_for_these_energies": {"favours_the_defect": "most", "chemical_potentials_from_elements_at_0_K_eV": {"Te": 0.0, "Zn": -1.96}, "in_equilibrium_with": ["elemental Te", "solid MoTe₂O₇ from the Materials Project"]}, "opposite_growth": {"chemical_potentials_from_elements_at_0_K_eV": {"Te": -1.12, "Zn": -2.31}, "in_equilibrium_with": ["solid ZnMoO₄ from the Materials Project", "solid Zn₃TeO₆ from the Materials Project"], "adds_to_formation_energy_eV": 0.77}, "unpaired_electrons": {"+4": 0, "+2": 0, "0": 0, "-1": 1, "-2": 0}, "capture_of_a_carrier": {"charge_before": 0, "captures": "hole", "zero_phonon_line_eV": 2.57, "relaxation_energy_eV": 0.98, "mean_phonon_energy_meV": 46, "huang_rhys_factor": null, "classical_barrier_to_nonradiative_capture_eV": 0.65, "emission_peak_if_radiative_eV": 1.59, "emission_width_at_300_K_eV": 0.59}}, "structure": {"cell": {"a": 5.163, "b": 8.43, "c": 7.267, "beta": 99.53}, "sites": [["Zn", "2a", 0.0233, 0, 0.2616], ["Zn", "2a", 0.4476, 0.176, 0.9859], ["Mo", "2a", 0.4227, 0.67, 0.4832], ["Te", "2a", 0.0141, 0.8886, 0.8574], ["O", "2a", 0.1882, 0.346, 0.954], ["O", "2a", 0.2057, 0.6972, 0.8689], ["O", "2a", 0.2212, 0.5204, 0.5522], ["O", "2a", 0.2454, 0.8484, 0.4473], ["O", "2a", 0.2522, 0.9891, 0.0487], ["O", "2a", 0.2872, 0.1935, 0.3453], ["O", "2a", 0.4966, 0.1096, 0.7337]], "relaxed_in": "r²SCAN", "starting_structure": "a measured one from the Crystallography Open Database"}, "ground_state": {"method": "r²SCAN", "program": "our DFT code", "energy_above_hull_meV_per_atom": 0, "magnetic_order": "none"}, "notes_on_the_results": {"notes": ["Charges from +4 to −4 were calculated, in a supercell of 66 atoms whose images lie 9.6 Å apart. There, at one mean-value k-point, away from Γ, VASP relaxed 38 defect structures with PBEsol, and then, with r²SCAN, the best at each charge that the defect held. A relaxation stops, often at its first step in the second functional, once it is predicted to gain under 4 meV more in the first or 8 meV in the second, and that gain is counted. One that runs out of steps may have up to 50 meV left. The size correction (after Kumagai and Oba) uses a static permittivity of 9.0 to 11.9 by axis. Of two sites it is on the one that is lowest at a charge of +4, by 0.84 eV in PBEsol. Its other charges were started only there, and on another site its levels may differ.", "Aligned by the mean electrostatic potential, HSE06's valence-band top lies 0.64 eV below r²SCAN's, and its conduction-band bottom 0.35 eV above r²SCAN's, whose gap is 3.81 eV with the supercell's settings. These values leave out spin–orbit coupling, which hardly changes the ground state's gap. Unless it is said below, a deep level stays put while those edges move, so its depth changes by that edge's shift.", "The level (+4/+2) takes more than one electron at once (negative U), and there the charge +3 lies 0.27 eV higher. The level (+2/0) takes more than one electron at once (negative U), and there the charge +1 lies 0.32 eV higher.", "At a charge of +4, it has 6 O at 1.90 to 1.99 Å, where Zn had 6 O at 2.01 to 2.18 Å, and lies 0.3 Å off the site. At a charge of +2, it has 6 O at 1.99 to 2.34 Å, where Zn had 6 O at 2.01 to 2.18 Å. At a charge of 0, it has 4 O at 2.17 to 2.25 Å, where Zn had 6 O at 2.01 to 2.18 Å (of which 2 O are now 2.91 to 3.03 Å away), and lies 0.3 Å off the site, and 2 O atoms have moved 0.7 to 0.9 Å away from the defect's site. At a charge of −1, with one unpaired electron and 64% of the atoms' spin on one Te, it has 3 O at 2.15 to 2.45 Å, where Zn had 6 O at 2.01 to 2.18 Å (of which 3 O are now 2.91 to 3.43 Å away), and lies 1.0 Å off the site, and 4 O atoms have moved 0.6 to 0.7 Å off their sites. At a charge of −2, it has 2 O at 2.18 to 2.34 Å, where Zn had 6 O at 2.01 to 2.18 Å (of which 4 O are now 2.96 to 3.63 Å away), and lies 1.3 Å off the site, and 6 O atoms have moved 0.6 to 0.8 Å off their sites.", "At a charge of 0 the defect can capture a hole from the valence-band top, which frees 2.57 eV. The atoms then move, by 7.8 amu^½ Å in mass-weighted distance, and give 0.98 eV to phonons, so the emission peaks at 1.59 eV. Of that relaxation, 0.29 eV is the correction for the cell's size, mostly for the ions' polarisation beyond it. The motion and its forces are only those within the cell. By the forces that set off that motion, the phonons' mean energy is 46 meV, and so the Huang–Rhys factor is 21. That makes the band 0.50 eV wide at half its height in the cold, and 0.59 eV at 300 K. The two states' parabolas cross 0.65 eV up, which is the classical barrier to capture without light. Any error in HSE06's gap passes into these energies. This capture is at the level (+1/0), 2.57 eV above the valence-band top and 2.23 eV below the conduction-band bottom. That isn't among the levels above, since the state at a charge of +1 misses being stable by 0.32 eV where it comes nearest. In that state, with one unpaired electron and 56% of the atoms' spin on one Te, it has 5 O at 2.06 to 2.39 Å, where Zn had 6 O at 2.01 to 2.18 Å (of which 1 O is now 2.61 Å away), and lies 0.3 Å off the site. Stiff modes rule the phonons' mean energy, and far softer ones the atoms' motion, so that Huang–Rhys factor can't be trusted. The hole is taken from its band's edge, though by this method it first traps itself in this crystal, by 0.62 eV, which would lower the zero-phonon line by as much. In our tests in GaN, this method's emission peaks were 0.15 to 0.9 eV too low.", "At a charge of −4 at least one starting structure didn't settle, or rearranged the whole cell, and is left out.", "At a charge of −4, but for the move of the conduction-band bottom to HSE06's, electrons are bound hardly more deeply than in the perfect crystal, if at all, and may lie on the host. So that charge isn't counted. Whether a charge more negative than −2 is stable isn't known, since that turns on an energy that this method can't give.", "These numbers aren't settled, and are only for information. With the Fermi level at the valence-band top, the formation energy came out at 14.21 eV at a charge of −3 and 17.99 eV at −4. Counted from the valence-band top, the runs put the level (−2/−4) at 4.22 eV.", "O₂ is taken as no richer than at 1000 K and 1 bar, and all else is at 0 K. With the Fermi level less than 1.95 eV above the valence-band top, or less than 0.02 eV below the conduction-band bottom, its energy is below zero, so it would form until it had pushed the Fermi level back.", "The size correction reaches 3.7 eV, so the energy at a charge of +4 and +3 is less sure. The charge −1 is stable by only 0.06 eV, which is within this method's error, so it may not be stable at all. Only the nearest neighbours are listed, so longer bonds may be left out. In such a compound of Mo, HSE06's gap may be too wide as well as too narrow, and the levels' depths err with it. The edges' error also passes into the formation energies of charged states, and of those with a shallow or localised carrier."], "on_the_method": {"known_error": "This sort of defect wasn't checked systematically, but donors' levels deeper than 0.1 eV were 0.4 eV from measured ones on average, and anion vacancies' 0.6 eV; formation energies were 0.5 eV off for Schottky and Frenkel pairs, nearly all in halides, and a like calculation of neutral oxygen vacancies was 0.8 eV off."}}, "run_times": {"this_property": ["Our DFT code, r²SCAN single point (22 atoms, 36 k-points): 15 s on 4 vCPUs (AMD EPYC).", "Our DFT code, HSE06 single point with band energies (22 atoms, 20 k-points, bands at 1 k-point): 78 s on 16 vCPUs (AMD EPYC).", "Our DFT code, r²SCAN single point with band energies (22 atoms, 72 k-points, bands at 4 k-points): 12 s on 16 vCPUs (AMD EPYC).", "Our DFT code, r²SCAN DFPT Γ-point phonons, permittivity and Born charges with their ground state (22 atoms, 36 k-points, further k-points of its own for the field's response): 92 s on 16 vCPUs (AMD EPYC).", "pydefect, finite-size charge corrections, 43 runs: 2 to 5 s each on 4 vCPUs, summing to 98 s.", "Its runs, timed or not, include those on the perfect crystal, and any on an element, but not those behind its hull of competing phases."]}}